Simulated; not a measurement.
{"formula": "LaRhGeN", "space_group": "P4/nmm", "property": "optical response and colour of a metal", "method": {"name": "r²SCAN", "program": "dft", "known_error": "In our tests on 21 metals, its reflectance near 633 nm missed the measured one by 4 percentage points in the median, but by 19 to 28 in copper, TiN and AuAl₂, and in an earlier test by 38 in VN."}, "notes": ["The spectrum is that of independent particles, without local fields or spin–orbit coupling. The free electrons' damping isn't calculated, but taken as 0.1 eV. The transitions between bands are smeared by 0.1 eV, and their lifetimes, which would smooth peaks and dips, are left out.", "A reflectance is a flat surface's at normal incidence, and the colour is that of its mirror reflection in daylight. They and ε are means over polarisations. The film is free-standing and has that mean ε, and the sunlight is AM1.5G. The sphere is far smaller than the wavelength, and a value for a range is a mean over photon energy. The dip is the lowest clear local minimum from 390 to 750 nm, and its place is only rough.", "r²SCAN misplaces the f levels of La, so the transitions from or to them are unreliable.", "The lowest plasmon is taken as the first energy at which ε₁ rises through zero with an ε₂ under 2, or under 5 if that zero is sharp. The strongest peak of energy loss can lie far higher. Over 8 eV ε₁ often grazes zero, so the plasmon can be many eV wide, and another zero could have counted. Its energy hasn't been tested against measurement."], "values": {"unscreened_plasma_energy_of_free_electrons_eV": 3.66, "polarisation_of_plasmon_and_onset": "none, as they are those of the mean ε", "lowest_plasmon_eV": 12.99, "interband_onset_eV": null, "reflectance_percent": {"450 nm": 36, "550 nm": 31, "633 nm": 28, "650 nm": 28}, "permittivity_at_633_nm": {"ε1": 6.7, "ε2": 5.1}, "dip_in_reflectance": {"wavelength_nm": 650, "reflectance_percent": 28}, "interband_ε2": {"0.5 eV": 2.5, "0.75 eV": 4.9, "1 eV": 8.6, "1.25 eV": 7.4, "1.5 eV": 7.5, "2 eV": 4.9, "3 eV": 10, "5 eV": 7.2}, "colour_CIELAB": {"L*": 63, "a*": -1, "b*": -6, "C*": 6}, "sunlight_absorbed_by_an_opaque_piece_percent": 63, "daylight_through_a_10_nm_film_percent": 48, "width_of_hyperbolic_range_eV": 0.0, "absorption_of_a_small_sphere_in_water_um2_per_um3": {"400 to 700 nm": 12, "700 to 1350 nm": 9.9}, "mean_interband_ε2_from_800_to_2500_nm": 6.5}, "structure": {"origin_choice": 2, "cell": {"a": 4.028, "c": 8.535}, "sites": [["La", "2c", 0.25, 0.25, 0.3457], ["Rh", "2a", 0.75, 0.25, 0], ["Ge", "2c", 0.25, 0.25, 0.845], ["N", "2c", 0.25, 0.25, 0.622]], "relaxed_in": "r²SCAN", "starting_structure": "a calculated one from the Alexandria database"}, "ground_state": {"method": "r²SCAN", "program": "dft", "energy_above_hull_meV_per_atom": 0, "magnetic_order": "none"}, "notes_on_the_results": {"notes": ["The free electrons' plasma energy is 3.66 eV (3.7 across c and 3.6 along c). The mean ε₁ first rises through zero at 0.92 eV, but with an ε₂ of 9.6 that is too damped to count as a plasmon. The lowest zero that is sharp, or has little loss, is the plasmon at 12.99 eV. By axis, the lowest plasmons are: none under 8 eV (a zero at 1.19 eV is too damped) across c and 0.84 eV along c.", "Up to 8 eV, the mean ε₂ of the transitions between bands has local peaks of 8.6 at 1.0 eV, 10 at 2.8 eV and 8.9 at 4.5 eV. It is already over 1 at 0.3 eV, the lowest energy that is looked at, so no onset is given. A clear window, in which it stays under 1 just above the plasmon, is looked for only where the plasmon lies under 5 eV.", "At 633 nm, depending on the polarisation, it reflects 27% across c and 31% along c, a contrast of 4 points.", "Between 0.5 and 5 eV, a small sphere of it in water absorbs with its most prominent peak at 0.79 eV, where its cross-section for each volume is 11 μm² per μm³ and ε is −3.0 + 4.8i for the polarisation that absorbs most. By 5 eV that cross-section has risen further, to 39. The sphere's plasmon needs ε₁ near −3.5 and a small ε₂.", "From 0.84 eV to 1.19 eV, ε₁ is negative for one polarisation and positive for another, and that is the widest of several such stretches. But to count as hyperbolic it has to be larger in size than ε₂ in both, and no such range is 0.05 eV wide. Within that stretch it comes nearest at 0.86 eV, where ε is −2.9 + 11i across c and 1.4 + 5.0i along c."]}, "run_times": {"this_property": ["r²SCAN single point with independent-particle optics (8 atoms, 432 k-points, 76 empty bands, k·p interpolation between the k-points): 14 min on 4 vCPUs (AMD EPYC)."]}}